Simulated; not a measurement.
{"material": "Ba(110) on B-ended W₂B(001) (CuAl₂ structure)", "family": "metal films on borides", "design": {"metal": "Ba(110)", "substrate": "W2B(001):B"}, "interface": "Ba(110) on B-ended W₂B(001) (CuAl₂ structure)", "metal_structure": "bcc", "model": "A clean film on a clean face, at 0 K. It is strained to a common cell with at least six of its atoms to a layer, and never to a smaller one or a multiple of that, even where the two lattices match, so it usually meets the face at many different sites. The work of adhesion is the work to part them, or twice the metal's surface energy if that is less. The contact angle follows from it by the Young–Dupré equation.", "method": "r²SCAN+rVV10 with PAW at 450 eV, in the DFT code. The learned potential PET-MAD searched for the face's reconstruction and the film's placing, and DFT relaxed the lowest that it found, with the ceramic's lower half held and the film's outer layers rigid. There is no dipole correction. Each material's crystal and surface energy, and an insulator's band edges, were calculated once beforehand, and aren't among this design's timed runs.", "check_against_measurements": {"summary": "The work of adhesion was compared with published wetting, mostly read at second hand (Samsonov 1973, Passerone 2006 and 2007, and others). Nearly all is of liquid drops, whose works were divided by 0.78, the median ratio of the liquids' measured tensions to the calculated surface energies. On 18 pairs, changes were 1.21 J/m² off, against 1.36 for predicting none. All 18 were calculated to wet fully, though 13 were measured at over 90°, perhaps on oxidised faces. Each value is then twice the metal's surface energy, whatever the substrate. With one disputed pair, Cu on TiB₂, the method is no better than predicting no change. The height is unchecked. Those pairs are all on TiB₂, ZrB₂ and HfB₂, so the other borides are unchecked, as are films of Sb, Bi and compounds.", "properties": {"work of adhesion": {"bar": "missed, with an error in a change of 1.21 J/m² where at most 0.45 was allowed, and 55% of signs right where 80% were needed", "least_change_taken_as_resolved": "1.3 J/m²"}}}, "warnings": ["This face's ending names its highest atoms, or an ionic crystal's highest cation, which needn't make up its whole outer plane."], "work_of_adhesion_J_per_m2": 0.8, "work_to_part_J_per_m2": 2.19, "work_to_part_before_sides_relax_J_per_m2": 2.39, "work_to_part_by_PET_MAD_J_per_m2": 1.87, "given_back_as_sides_relax_J_per_m2": {"film": 0.11, "ceramic": 0.09}, "contact_angle_degrees": 0, "metal_surface_energy_J_per_m2": 0.4, "ceramic_surface_energy_mean_of_both_faces_J_per_m2": 3.58, "first_layer_above_highest_ceramic_atom_angstrom": 2.12, "first_layer_to_nearest_ceramic_atom": {"Ba–W": {"least_angstrom": 3.16, "mean_angstrom": 3.23, "film_atoms": 7, "film_atoms_near_the_least": 7, "near_means_within_angstrom": 0.35}, "Ba–B": {"least_angstrom": 3.04, "mean_angstrom": 3.2, "film_atoms": 7, "film_atoms_near_the_least": 6, "near_means_within_angstrom": 0.35}}, "in_the_top_angstrom_of_a_cell_of_the_bare_face": "2 B and 4 W", "area_angstrom2": 123.2, "film_principal_strains": [0.0408, -0.0465], "angle_as_laid_between_film_shortest_in_plane_bond_and_face_shortest_repeat_degrees": 21.8, "k_mesh": [3, 3, 1], "crystals": ["W₂B is indexed in I4/mcm, with a = 5.551 Å, c = 4.748 Å, as DFT relaxed it. It started from the Crystallography Open Database's entry 1511333, which PET-MAD relaxed first."], "structure_relaxed_by_PET_MAD": {"cell_angstrom": [[-11.102, 0.0, 0.0], [-5.551, -11.102, 0.0], [0.0, 0.0, 32.211]], "elements": ["W", "W", "W", "W", "W", "W", "W", "W", "W", "W", "W", "W", "W", "W", "W", "W", "B", "B", "B", "B", "B", "B", "B", "B", "W", "W", "W", "W", "W", "W", "W", "W", "W", "W", "W", "W", "W", "W", "W", "W", "B", "B", "B", "B", "B", "B", "B", "B", "W", "W", "W", "W", "W", "W", "W", "W", "W", "W", "W", "W", "W", "W", "W", "W", "B", "B", "B", "B", "B", "B", "B", "B", "W", "W", "W", "W", "W", "W", "W", "W", "W", "W", "W", "W", "W", "W", "W", "W", "B", "B", "B", "B", "B", "B", "B", "B", "Ba", "Ba", "Ba", "Ba", "Ba", "Ba", "Ba", "Ba", "Ba", "Ba", "Ba", "Ba", "Ba", "Ba", "Ba", "Ba", "Ba", "Ba", "Ba", "Ba", "Ba", "Ba", "Ba", "Ba", "Ba", "Ba", "Ba", "Ba"], "positions_angstrom": [[-6.58, -3.646, 5.502], [-12.13, -3.646, 5.502], [-6.58, -9.197, 5.502], [-12.13, -9.197, 5.502], [-10.066, -1.9, 5.5], [-4.515, -1.9, 5.5], [-10.066, -7.45, 5.5], [-4.515, -7.45, 5.5], [-9.2, -4.514, 5.5], [-3.649, -4.514, 5.5], [-9.2, -10.065, 5.5], [-14.75, -10.065, 5.5], [-7.458, -1.028, 5.502], [-1.908, -1.028, 5.502], [-7.458, -6.579, 5.502], [-13.009, -6.579, 5.502], [-8.325, -2.774, 6.728], [-2.774, -2.774, 6.728], [-8.325, -8.325, 6.728], [-13.876, -8.325, 6.728], [-11.101, -5.549, 6.361], [-5.55, -5.549, 6.361], [-11.101, -11.1, 6.361], [-5.55, -11.1, 6.361], [-9.303, -0.936, 7.799], [-3.752, -0.936, 7.799], [-9.303, -6.487, 7.799], [-3.752, -6.487, 7.799], [-7.346, -4.613, 7.797], [-12.897, -4.613, 7.797], [-7.346, -10.164, 7.797], [-12.897, -10.164, 7.797], [-6.488, -1.797, 7.798], [-0.937, -1.797, 7.798], [-6.488, -7.348, 7.798], [-12.038, -7.348, 7.798], [-10.165, -3.754, 7.798], [-4.614, -3.754, 7.798], [-10.165, -9.305, 7.798], [-15.716, -9.305, 7.798], [-11.102, -5.551, 9.002], [-5.551, -5.551, 9.002], [-5.551, 0.0, 9.002], [0.0, 0.0, 9.002], [-8.326, -2.775, 9.002], [-2.775, -2.775, 9.002], [-8.326, -8.326, 9.002], [-13.877, -8.326, 9.002], [-6.501, -3.717, 10.209], [-12.056, -3.713, 10.21], [-6.501, -9.265, 10.206], [-12.053, -9.264, 10.21], [-10.154, -1.835, 10.208], [-4.603, -1.834, 10.206], [-10.15, -7.387, 10.21], [-4.603, -7.382, 10.208], [-9.261, -4.6, 10.208], [-3.718, -4.602, 10.216], [-9.264, -10.15, 10.21], [-14.811, -10.156, 10.203], [-7.391, -0.939, 10.203], [-1.836, -0.947, 10.21], [-7.383, -6.494, 10.216], [-12.941, -6.497, 10.21], [-8.335, -2.762, 11.414], [-2.783, -2.786, 11.416], [-8.319, -8.315, 11.414], [-13.867, -8.338, 11.416], [-11.101, -5.55, 11.364], [-5.549, -5.55, 11.419], [-5.558, 0.017, 11.39], [-11.09, -0.015, 11.39], [-9.274, -0.945, 12.605], [-3.748, -0.964, 12.548], [-9.289, -6.51, 12.57], [-3.74, -6.516, 12.563], [-7.363, -4.585, 12.56], [-12.916, -4.591, 12.57], [-7.354, -10.136, 12.544], [-12.929, -10.157, 12.605], [-6.505, -1.812, 12.518], [-0.962, -1.823, 12.546], [-6.488, -7.389, 12.575], [-12.064, -7.347, 12.54], [-10.138, -3.752, 12.536], [-4.61, -3.713, 12.581], [-10.138, -9.276, 12.55], [-15.696, -9.287, 12.52], [-11.1, -5.55, 13.426], [-5.551, -5.552, 13.4], [-11.084, -11.078, 13.41], [-5.567, -11.125, 13.406], [-8.335, -2.787, 13.386], [-2.768, -2.764, 13.426], [-8.332, -8.338, 13.423], [-13.866, -8.313, 13.388], [-21.956, -2.854, 15.458], [-14.42, -5.075, 15.538], [-18.89, -6.035, 15.523], [-15.582, -9.377, 15.61], [-22.464, -8.26, 15.474], [-19.43, -11.097, 15.455], [-17.707, -1.742, 15.614], [-9.31, -0.924, 19.536], [-13.297, -2.479, 19.53], [-17.205, -4.131, 19.554], [-14.034, -7.31, 19.563], [-21.248, -5.634, 19.492], [-18.065, -8.81, 19.513], [-21.991, -10.448, 19.566], [-20.835, -3.289, 23.169], [-13.699, -4.875, 23.169], [-17.664, -6.461, 23.169], [-14.492, -9.632, 23.169], [-21.628, -8.047, 23.169], [-18.456, -11.218, 23.169], [-16.87, -1.703, 23.169], [-9.337, -0.91, 26.711], [-13.302, -2.496, 26.711], [-17.267, -4.082, 26.711], [-14.095, -7.254, 26.711], [-21.232, -5.668, 26.711], [-18.06, -8.84, 26.711], [-22.025, -10.426, 26.711]]}, "structure_relaxed_by_DFT": {"cell_angstrom": [[-11.102, 0.0, 0.0], [-5.551, -11.102, 0.0], [0.0, 0.0, 32.211]], "elements": ["W", "W", "W", "W", "W", "W", "W", "W", "W", "W", "W", "W", "W", "W", "W", "W", "B", "B", "B", "B", "B", "B", "B", "B", "W", "W", "W", "W", "W", "W", "W", "W", "W", "W", "W", "W", "W", "W", "W", "W", "B", "B", "B", "B", "B", "B", "B", "B", "W", "W", "W", "W", "W", "W", "W", "W", "W", "W", "W", "W", "W", "W", "W", "W", "B", "B", "B", "B", "B", "B", "B", "B", "W", "W", "W", "W", "W", "W", "W", "W", "W", "W", "W", "W", "W", "W", "W", "W", "B", "B", "B", "B", "B", "B", "B", "B", "Ba", "Ba", "Ba", "Ba", "Ba", "Ba", "Ba", "Ba", "Ba", "Ba", "Ba", "Ba", "Ba", "Ba", "Ba", "Ba", "Ba", "Ba", "Ba", "Ba", "Ba", "Ba", "Ba", "Ba", "Ba", "Ba", "Ba", "Ba"], "positions_angstrom": [[-6.58, -3.646, 5.502], [-12.13, -3.646, 5.502], [-6.58, -9.197, 5.502], [-12.13, -9.197, 5.502], [-10.066, -1.9, 5.5], [-4.515, -1.9, 5.5], [-10.066, -7.45, 5.5], [-4.515, -7.45, 5.5], [-9.2, -4.514, 5.5], [-3.649, -4.514, 5.5], [-9.2, -10.065, 5.5], [-14.75, -10.065, 5.5], [-7.458, -1.028, 5.502], [-1.908, -1.028, 5.502], [-7.458, -6.579, 5.502], [-13.009, -6.579, 5.502], [-8.325, -2.774, 6.728], [-2.774, -2.774, 6.728], [-8.325, -8.325, 6.728], [-13.876, -8.325, 6.728], [-11.101, -5.549, 6.361], [-5.55, -5.549, 6.361], [-11.101, -11.1, 6.361], [-5.55, -11.1, 6.361], [-9.303, -0.936, 7.799], [-3.752, -0.936, 7.799], [-9.303, -6.487, 7.799], [-3.752, -6.487, 7.799], [-7.346, -4.613, 7.797], [-12.897, -4.613, 7.797], [-7.346, -10.164, 7.797], [-12.897, -10.164, 7.797], [-6.488, -1.797, 7.798], [-0.937, -1.797, 7.798], [-6.488, -7.348, 7.798], [-12.038, -7.348, 7.798], [-10.165, -3.754, 7.798], [-4.614, -3.754, 7.798], [-10.165, -9.305, 7.798], [-15.716, -9.305, 7.798], [-11.102, -5.551, 9.002], [-5.551, -5.551, 9.002], [-5.551, 0.0, 9.002], [0.0, 0.0, 9.002], [-8.326, -2.775, 9.002], [-2.775, -2.775, 9.002], [-8.326, -8.326, 9.002], [-13.877, -8.326, 9.002], [-6.509, -3.732, 10.195], [-12.06, -3.73, 10.201], [-6.509, -9.282, 10.194], [-12.059, -9.277, 10.196], [-10.143, -1.827, 10.197], [-4.592, -1.822, 10.194], [-10.141, -7.373, 10.202], [-4.592, -7.372, 10.195], [-9.275, -4.59, 10.198], [-3.728, -4.597, 10.199], [-9.276, -10.142, 10.197], [-14.824, -10.152, 10.19], [-7.379, -0.951, 10.19], [-1.824, -0.96, 10.197], [-7.374, -6.506, 10.198], [-12.927, -6.513, 10.197], [-8.332, -2.768, 11.384], [-2.779, -2.786, 11.384], [-8.32, -8.315, 11.387], [-13.869, -8.338, 11.382], [-11.1, -5.552, 11.353], [-5.55, -5.552, 11.385], [-5.548, 0.021, 11.367], [-11.101, -0.024, 11.371], [-9.281, -0.96, 12.575], [-3.758, -0.988, 12.533], [-9.292, -6.523, 12.558], [-3.756, -6.538, 12.552], [-7.342, -4.567, 12.558], [-12.906, -4.577, 12.554], [-7.34, -10.115, 12.535], [-12.916, -10.143, 12.575], [-6.518, -1.797, 12.486], [-0.976, -1.817, 12.545], [-6.505, -7.378, 12.554], [-12.085, -7.339, 12.53], [-10.116, -3.764, 12.529], [-4.592, -3.727, 12.554], [-10.122, -9.288, 12.541], [-15.683, -9.304, 12.488], [-11.101, -5.552, 13.413], [-5.545, -5.552, 13.378], [-11.089, -11.082, 13.379], [-5.558, -11.123, 13.38], [-8.326, -2.771, 13.367], [-2.77, -2.777, 13.42], [-8.33, -8.327, 13.42], [-13.87, -8.33, 13.368], [-21.904, -2.882, 15.484], [-14.348, -5.14, 15.542], [-18.85, -6.025, 15.547], [-15.567, -9.38, 15.658], [-22.403, -8.204, 15.484], [-19.402, -11.126, 15.437], [-17.634, -1.785, 15.647], [-9.364, -0.928, 19.492], [-13.368, -2.452, 19.507], [-17.265, -4.121, 19.548], [-14.108, -7.26, 19.564], [-21.298, -5.631, 19.497], [-18.119, -8.826, 19.518], [-22.073, -10.407, 19.535], [-20.84, -3.284, 23.152], [-13.703, -4.87, 23.152], [-17.668, -6.456, 23.152], [-14.496, -9.628, 23.152], [-21.633, -8.042, 23.152], [-18.461, -11.214, 23.152], [-16.875, -1.699, 23.152], [-9.342, -0.906, 26.694], [-13.307, -2.492, 26.694], [-17.272, -4.077, 26.694], [-14.1, -7.249, 26.694], [-21.236, -5.663, 26.694], [-18.065, -8.835, 26.694], [-22.029, -10.421, 26.694]]}, "work_of_adhesion_is_capped": "The calculated work to part is larger than the metal's own work of cohesion, so the work of adhesion is the latter. The work to part is the interface's, and a margin of under about 0.1 J/m² doesn't settle which would break first.", "run_times": ["search of a film's placings with PET-MAD (124 atoms): 177 s on 16 vCPUs (AMD EPYC).", "r²SCAN+rVV10 relaxation of a slab, 5 runs (28 to 124 atoms): 34 to 256 s each on 16 vCPUs (AMD EPYC, Intel Xeon)."]}